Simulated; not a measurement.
{"series": "the O vacancy + H₂ → 2 H on its cations, at the vacancy that O222 leaves in a stack of amorphous HfO₂ on amorphous SiO₂, and in stacks of the same bonding, by the share of Zr among Hf and Zr", "what_changes": "the share of Zr among Hf and Zr", "about": "These values are gathered from the members' own records, and the series may have further members that aren't given here. A pair of members is compared in the methods that have both. The methods disagree on it if two put it in opposite orders, each by more than any stated margin, and it's otherwise too close to tell if one is within that margin. Signs are counted likewise. A percentage is null where the mean size is within the margin. Agreement between methods doesn't show that they're right.", "quantities": [{"quantity": "the barrier from the start, in eV", "methods_and_checks": ["Plane-wave PAW DFT, with waves that fade out about a cutoff of 510 eV and end at 561, the one k-point (¼, ¼, ¼) and 0.01 eV of Gaussian smearing. A learned potential proposed each route, and r²SCAN and HSE06 each relaxed its ends and its elastic band, unless a member's note says otherwise. The other hybrids are single points on HSE06's path, and the other functionals on r²SCAN's. Each member has its own lowest route, so the partner atoms can differ, as well as what the series changes. A route has a start and an end. Each is this route's own local minimum, with the reactants or the products side by side, and their lowest form can lie well under it. A site alone was relaxed once from the clean stack's structure, with no search for lower forms. Against 10 measured activation energies of H₂'s reaction with dangling bonds and of the H's loss, with zero-point terms, HSE06 was 0.35 eV off on average (16% of their size). That missed our marks, but beat predicting no change between like cases. The others' mean misses were: HISS 0.36 eV (17%), r²SCAN 0.39 eV (18%). At the Si and Ge of a channel, its barriers counted from H₂ in the gas were on average 0.33 eV too low (21%), and its energies to free an H atom 0.48 eV too high (18%). Some of the measured barriers count from H₂ dissolved in the oxide, which could move that first error by 0.1 eV (6%) either way. Those are all in Si, SiGe, SiC or SiO₂, and no other material's, passivant's or step's energy was checked."], "members": [{"member": "0%: a vacancy of O, with amorphous HfO₂", "note": "In HSE06 and r²SCAN the start's H₂ is stretched, so it is bound to the site and not free. In HSE06 an atom over 5 Å away moves by over 0.4 Å between the ends, so the energies may include a change in the stack itself.", "HSE06": 0.15, "HISS": 0.21, "r²SCAN": 0.09, "r²SCAN+rVV10": 0.09, "RPBE": 0.13}, {"member": "50%: a vacancy of O, with amorphous Hf₀.₅Zr₀.₅O₂", "note": "The two functionals' paths differ, so only the values on HSE06's are given here. In HSE06 an atom over 5 Å away moves by over 0.4 Å between the ends, so the energies may include a change in the stack itself. In r²SCAN the start's H₂ is stretched, so it is bound to the site and not free. The two paths differ in whether Hf24–H226 and Hf24–H227 change, so some of the functionals' spread may come from that. HSE06's start relaxed to another structure than r²SCAN's, with an atom over 0.7 Å away, so their reaction energies and the barriers from there can't be compared.", "HSE06": 0.47, "HISS": 0.56}, {"member": "100%: a vacancy of O, with amorphous ZrO₂", "note": "In HSE06 and r²SCAN the step between the relaxed ends differs from its name, as O44–Si136 also forms. In HSE06 and r²SCAN the start's H₂ is stretched, so it is bound to the site and not free. In HSE06 and r²SCAN an atom over 5 Å away moves by over 0.4 Å between the ends, so the energies may include a change in the stack itself. The two paths differ in whether Zr35–O43 changes, so some of the functionals' spread may come from that.", "HSE06": 0.12, "HISS": 0.16, "r²SCAN": 0.07, "r²SCAN+rVV10": 0.07, "RPBE": 0.15}], "agreement": {"margin": 0.05, "all methods": {"on_each_member's_sign": {"agree": 3, "disagree": 0}, "on_each_pair's_order": {"agree": 2, "disagree": 0, "too_close_to_tell": 1}}, "HISS against HSE06": {"on_each_member's_sign": {"agree": 3, "disagree": 0}, "on_each_pair's_order": {"agree": 2, "disagree": 0, "too_close_to_tell": 1}, "mean_difference": 0.0633, "mean_absolute_difference_as_percent_of_the_mean_size": 25.7, "mean_absolute_difference_in_changes_between_members_as_percent_of_their_mean_size": 14.3}, "r²SCAN against HSE06": {"on_each_member's_sign": {"agree": 2, "disagree": 0}, "on_each_pair's_order": {"agree": 0, "disagree": 0, "too_close_to_tell": 1}, "mean_difference": -0.055, "mean_absolute_difference_as_percent_of_the_mean_size": 40.7, "mean_absolute_difference_in_changes_between_members_as_percent_of_their_mean_size": null}, "r²SCAN+rVV10 against HSE06": {"on_each_member's_sign": {"agree": 2, "disagree": 0}, "on_each_pair's_order": {"agree": 0, "disagree": 0, "too_close_to_tell": 1}, "mean_difference": -0.055, "mean_absolute_difference_as_percent_of_the_mean_size": 40.7, "mean_absolute_difference_in_changes_between_members_as_percent_of_their_mean_size": null}, "RPBE against HSE06": {"on_each_member's_sign": {"agree": 2, "disagree": 0}, "on_each_pair's_order": {"agree": 0, "disagree": 0, "too_close_to_tell": 1}, "mean_difference": 0.005, "mean_absolute_difference_as_percent_of_the_mean_size": 18.5, "mean_absolute_difference_in_changes_between_members_as_percent_of_their_mean_size": null}}}, {"quantity": "the reverse barrier, in eV", "methods_and_checks": ["Plane-wave PAW DFT, with waves that fade out about a cutoff of 510 eV and end at 561, the one k-point (¼, ¼, ¼) and 0.01 eV of Gaussian smearing. A learned potential proposed each route, and r²SCAN and HSE06 each relaxed its ends and its elastic band, unless a member's note says otherwise. The other hybrids are single points on HSE06's path, and the other functionals on r²SCAN's. Each member has its own lowest route, so the partner atoms can differ, as well as what the series changes. A route has a start and an end. Each is this route's own local minimum, with the reactants or the products side by side, and their lowest form can lie well under it. A site alone was relaxed once from the clean stack's structure, with no search for lower forms. Against 10 measured activation energies of H₂'s reaction with dangling bonds and of the H's loss, with zero-point terms, HSE06 was 0.35 eV off on average (16% of their size). That missed our marks, but beat predicting no change between like cases. The others' mean misses were: HISS 0.36 eV (17%), r²SCAN 0.39 eV (18%). At the Si and Ge of a channel, its barriers counted from H₂ in the gas were on average 0.33 eV too low (21%), and its energies to free an H atom 0.48 eV too high (18%). Some of the measured barriers count from H₂ dissolved in the oxide, which could move that first error by 0.1 eV (6%) either way. Those are all in Si, SiGe, SiC or SiO₂, and no other material's, passivant's or step's energy was checked."], "members": [{"member": "0%: a vacancy of O, with amorphous HfO₂", "note": "In HSE06 and r²SCAN the start's H₂ is stretched, so it is bound to the site and not free. In HSE06 an atom over 5 Å away moves by over 0.4 Å between the ends, so the energies may include a change in the stack itself.", "HSE06": 1.99, "HISS": 2.17, "r²SCAN": 1.91, "r²SCAN+rVV10": 1.87, "RPBE": 1.77}, {"member": "50%: a vacancy of O, with amorphous Hf₀.₅Zr₀.₅O₂", "note": "In HSE06 an atom over 5 Å away moves by over 0.4 Å between the ends, so the energies may include a change in the stack itself. In r²SCAN the start's H₂ is stretched, so it is bound to the site and not free. The two paths differ in whether Hf24–H226 and Hf24–H227 change, so some of the functionals' spread may come from that. HSE06's start relaxed to another structure than r²SCAN's, with an atom over 0.7 Å away, so their reaction energies and the barriers from there can't be compared.", "HSE06": 1.98, "HISS": 2.17, "r²SCAN": 1.9, "r²SCAN+rVV10": 1.87, "RPBE": 1.74}, {"member": "100%: a vacancy of O, with amorphous ZrO₂", "note": "In HSE06 and r²SCAN the step between the relaxed ends differs from its name, as O44–Si136 also forms. In HSE06 and r²SCAN the start's H₂ is stretched, so it is bound to the site and not free. In HSE06 and r²SCAN an atom over 5 Å away moves by over 0.4 Å between the ends, so the energies may include a change in the stack itself. The two paths differ in whether Zr35–O43 changes, so some of the functionals' spread may come from that.", "HSE06": 1.62, "HISS": 1.79, "r²SCAN": 1.64, "r²SCAN+rVV10": 1.64, "RPBE": 1.57}], "agreement": {"margin": 0.05, "all methods": {"on_each_member's_sign": {"agree": 3, "disagree": 0}, "on_each_pair's_order": {"agree": 2, "disagree": 0, "too_close_to_tell": 1}}, "HISS against HSE06": {"on_each_member's_sign": {"agree": 3, "disagree": 0}, "on_each_pair's_order": {"agree": 2, "disagree": 0, "too_close_to_tell": 1}, "mean_difference": 0.18, "mean_absolute_difference_as_percent_of_the_mean_size": 9.7, "mean_absolute_difference_in_changes_between_members_as_percent_of_their_mean_size": 5.4}, "r²SCAN against HSE06": {"on_each_member's_sign": {"agree": 3, "disagree": 0}, "on_each_pair's_order": {"agree": 2, "disagree": 0, "too_close_to_tell": 1}, "mean_difference": -0.0467, "mean_absolute_difference_as_percent_of_the_mean_size": 3.2, "mean_absolute_difference_in_changes_between_members_as_percent_of_their_mean_size": 27.0}, "r²SCAN+rVV10 against HSE06": {"on_each_member's_sign": {"agree": 3, "disagree": 0}, "on_each_pair's_order": {"agree": 2, "disagree": 0, "too_close_to_tell": 1}, "mean_difference": -0.07, "mean_absolute_difference_as_percent_of_the_mean_size": 4.5, "mean_absolute_difference_in_changes_between_members_as_percent_of_their_mean_size": 37.8}, "RPBE against HSE06": {"on_each_member's_sign": {"agree": 3, "disagree": 0}, "on_each_pair's_order": {"agree": 2, "disagree": 0, "too_close_to_tell": 1}, "mean_difference": -0.17, "mean_absolute_difference_as_percent_of_the_mean_size": 9.1, "mean_absolute_difference_in_changes_between_members_as_percent_of_their_mean_size": 51.4}}}, {"quantity": "the reaction energy, in eV", "methods_and_checks": ["Plane-wave PAW DFT, with waves that fade out about a cutoff of 510 eV and end at 561, the one k-point (¼, ¼, ¼) and 0.01 eV of Gaussian smearing. A learned potential proposed each route, and r²SCAN and HSE06 each relaxed its ends and its elastic band, unless a member's note says otherwise. The other hybrids are single points on HSE06's path, and the other functionals on r²SCAN's. Each member has its own lowest route, so the partner atoms can differ, as well as what the series changes. A route has a start and an end. Each is this route's own local minimum, with the reactants or the products side by side, and their lowest form can lie well under it. A site alone was relaxed once from the clean stack's structure, with no search for lower forms. Against 10 measured activation energies of H₂'s reaction with dangling bonds and of the H's loss, with zero-point terms, HSE06 was 0.35 eV off on average (16% of their size). That missed our marks, but beat predicting no change between like cases. The others' mean misses were: HISS 0.36 eV (17%), r²SCAN 0.39 eV (18%). At the Si and Ge of a channel, its barriers counted from H₂ in the gas were on average 0.33 eV too low (21%), and its energies to free an H atom 0.48 eV too high (18%). Some of the measured barriers count from H₂ dissolved in the oxide, which could move that first error by 0.1 eV (6%) either way. Those are all in Si, SiGe, SiC or SiO₂, and no other material's, passivant's or step's energy was checked."], "members": [{"member": "0%: a vacancy of O, with amorphous HfO₂", "note": "In HSE06 and r²SCAN the start's H₂ is stretched, so it is bound to the site and not free. In HSE06 an atom over 5 Å away moves by over 0.4 Å between the ends, so the energies may include a change in the stack itself.", "HSE06": -1.84, "HISS": -1.96, "r²SCAN": -1.81, "r²SCAN+rVV10": -1.78, "RPBE": -1.64}, {"member": "50%: a vacancy of O, with amorphous Hf₀.₅Zr₀.₅O₂", "note": "The two functionals' paths differ, so only the values on HSE06's are given here. In HSE06 an atom over 5 Å away moves by over 0.4 Å between the ends, so the energies may include a change in the stack itself. In r²SCAN the start's H₂ is stretched, so it is bound to the site and not free. The two paths differ in whether Hf24–H226 and Hf24–H227 change, so some of the functionals' spread may come from that. HSE06's start relaxed to another structure than r²SCAN's, with an atom over 0.7 Å away, so their reaction energies and the barriers from there can't be compared.", "HSE06": -1.5, "HISS": -1.61}, {"member": "100%: a vacancy of O, with amorphous ZrO₂", "note": "In HSE06 and r²SCAN the step between the relaxed ends differs from its name, as O44–Si136 also forms. In HSE06 and r²SCAN the start's H₂ is stretched, so it is bound to the site and not free. In HSE06 and r²SCAN an atom over 5 Å away moves by over 0.4 Å between the ends, so the energies may include a change in the stack itself. The two paths differ in whether Zr35–O43 changes, so some of the functionals' spread may come from that.", "HSE06": -1.5, "HISS": -1.63, "r²SCAN": -1.57, "r²SCAN+rVV10": -1.57, "RPBE": -1.42}], "agreement": {"margin": 0.05, "all methods": {"on_each_member's_sign": {"agree": 3, "disagree": 0}, "on_each_pair's_order": {"agree": 2, "disagree": 0, "too_close_to_tell": 1}}, "HISS against HSE06": {"on_each_member's_sign": {"agree": 3, "disagree": 0}, "on_each_pair's_order": {"agree": 2, "disagree": 0, "too_close_to_tell": 1}, "mean_difference": -0.12, "mean_absolute_difference_as_percent_of_the_mean_size": 7.4, "mean_absolute_difference_in_changes_between_members_as_percent_of_their_mean_size": 5.9}, "r²SCAN against HSE06": {"on_each_member's_sign": {"agree": 2, "disagree": 0}, "on_each_pair's_order": {"agree": 1, "disagree": 0}, "mean_difference": -0.02, "mean_absolute_difference_as_percent_of_the_mean_size": 3.0, "mean_absolute_difference_in_changes_between_members_as_percent_of_their_mean_size": 29.4}, "r²SCAN+rVV10 against HSE06": {"on_each_member's_sign": {"agree": 2, "disagree": 0}, "on_each_pair's_order": {"agree": 1, "disagree": 0}, "mean_difference": -0.005, "mean_absolute_difference_as_percent_of_the_mean_size": 3.9, "mean_absolute_difference_in_changes_between_members_as_percent_of_their_mean_size": 38.2}, "RPBE against HSE06": {"on_each_member's_sign": {"agree": 2, "disagree": 0}, "on_each_pair's_order": {"agree": 1, "disagree": 0}, "mean_difference": 0.14, "mean_absolute_difference_as_percent_of_the_mean_size": 8.4, "mean_absolute_difference_in_changes_between_members_as_percent_of_their_mean_size": 35.3}}}, {"quantity": "the top's height over the separated reactants, with the site neutral, any molecule in the gas and any carrier at the band edge of the material that each member names, in eV", "methods_and_checks": ["Plane-wave PAW DFT, with waves that fade out about a cutoff of 510 eV and end at 561, the one k-point (¼, ¼, ¼) and 0.01 eV of Gaussian smearing. A learned potential proposed each route, and r²SCAN and HSE06 each relaxed its ends and its elastic band, unless a member's note says otherwise. The other hybrids are single points on HSE06's path, and the other functionals on r²SCAN's. Each member has its own lowest route, so the partner atoms can differ, as well as what the series changes. A route has a start and an end. Each is this route's own local minimum, with the reactants or the products side by side, and their lowest form can lie well under it. A site alone was relaxed once from the clean stack's structure, with no search for lower forms. Against 10 measured activation energies of H₂'s reaction with dangling bonds and of the H's loss, with zero-point terms, HSE06 was 0.35 eV off on average (16% of their size). That missed our marks, but beat predicting no change between like cases. The others' mean misses were: HISS 0.36 eV (17%), r²SCAN 0.39 eV (18%). At the Si and Ge of a channel, its barriers counted from H₂ in the gas were on average 0.33 eV too low (21%), and its energies to free an H atom 0.48 eV too high (18%). Some of the measured barriers count from H₂ dissolved in the oxide, which could move that first error by 0.1 eV (6%) either way. Those are all in Si, SiGe, SiC or SiO₂, and no other material's, passivant's or step's energy was checked."], "members": [{"member": "0%: a vacancy of O, with amorphous HfO₂", "note": "In HSE06 and r²SCAN the start's H₂ is stretched, so it is bound to the site and not free. In HSE06 an atom over 5 Å away moves by over 0.4 Å between the ends, so the energies may include a change in the stack itself.", "HSE06": 0.75, "HISS": 0.8, "r²SCAN": 0.59, "r²SCAN+rVV10": 0.49, "RPBE": 1.02}, {"member": "50%: a vacancy of O, with amorphous Hf₀.₅Zr₀.₅O₂", "note": "In HSE06 an atom over 5 Å away moves by over 0.4 Å between the ends, so the energies may include a change in the stack itself. In r²SCAN the start's H₂ is stretched, so it is bound to the site and not free. The two paths differ in whether Hf24–H226 and Hf24–H227 change, so some of the functionals' spread may come from that. HSE06's start relaxed to another structure than r²SCAN's, with an atom over 0.7 Å away, so their reaction energies and the barriers from there can't be compared.", "HSE06": 0.74, "HISS": 0.79, "r²SCAN": 0.59, "r²SCAN+rVV10": 0.49, "RPBE": 1.02}, {"member": "100%: a vacancy of O, with amorphous ZrO₂", "note": "In HSE06 and r²SCAN the step between the relaxed ends differs from its name, as O44–Si136 also forms. In HSE06 and r²SCAN the start's H₂ is stretched, so it is bound to the site and not free. In HSE06 and r²SCAN an atom over 5 Å away moves by over 0.4 Å between the ends, so the energies may include a change in the stack itself. The two paths differ in whether Zr35–O43 changes, so some of the functionals' spread may come from that.", "HSE06": 0.57, "HISS": 0.61, "r²SCAN": 0.43, "r²SCAN+rVV10": 0.32, "RPBE": 0.86}], "agreement": {"margin": 0.05, "all methods": {"on_each_member's_sign": {"agree": 3, "disagree": 0}, "on_each_pair's_order": {"agree": 2, "disagree": 0, "too_close_to_tell": 1}}, "HISS against HSE06": {"on_each_member's_sign": {"agree": 3, "disagree": 0}, "on_each_pair's_order": {"agree": 2, "disagree": 0, "too_close_to_tell": 1}, "mean_difference": 0.0467, "mean_absolute_difference_as_percent_of_the_mean_size": 6.8, "mean_absolute_difference_in_changes_between_members_as_percent_of_their_mean_size": 5.6}, "r²SCAN against HSE06": {"on_each_member's_sign": {"agree": 3, "disagree": 0}, "on_each_pair's_order": {"agree": 2, "disagree": 0, "too_close_to_tell": 1}, "mean_difference": -0.15, "mean_absolute_difference_as_percent_of_the_mean_size": 21.8, "mean_absolute_difference_in_changes_between_members_as_percent_of_their_mean_size": 11.1}, "r²SCAN+rVV10 against HSE06": {"on_each_member's_sign": {"agree": 3, "disagree": 0}, "on_each_pair's_order": {"agree": 2, "disagree": 0, "too_close_to_tell": 1}, "mean_difference": -0.253, "mean_absolute_difference_as_percent_of_the_mean_size": 36.9, "mean_absolute_difference_in_changes_between_members_as_percent_of_their_mean_size": 5.6}, "RPBE against HSE06": {"on_each_member's_sign": {"agree": 3, "disagree": 0}, "on_each_pair's_order": {"agree": 2, "disagree": 0, "too_close_to_tell": 1}, "mean_difference": 0.28, "mean_absolute_difference_as_percent_of_the_mean_size": 40.8, "mean_absolute_difference_in_changes_between_members_as_percent_of_their_mean_size": 11.1}}}]}